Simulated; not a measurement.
{"material": "amorphous SiO₂/largely crystalline HfO₂ with an oxide layer of 50% Ca and 50% La, at 3.6×10¹⁴ cations/cm²", "family": "thinner and thicker dipole layers between amorphous silica and largely crystalline hafnia", "design": {"dopant": "Ca", "codopant": "La", "share": 50, "cations": 4}, "added_cations_1e14_per_cm2": {"Ca": 1.81, "La": 1.81}, "method": "Learned potentials made this structure. NEP89 quenched the two films, and PET-MAD relaxed them, and then, with every mass set to 25 u, melted the middle of the stack at 5000 K, held it at 3200 K for 4.5 ps, cooled it to 1400 K in 9 ps and then to 100 K, and relaxed it. r²SCAN at 500 eV (PAW, Γ point, dipole correction) then relaxed it for up to 12 steps, towards 0.12 eV/Å. Atoms tagged 0 stayed where the potentials put them, and those tagged 2 moved as one body. The undoped stacks' and crystalline oxides' values were calculated beforehand in the DFT code, with the same PAW files. A threshold shift is the vacuum step of a blank, which is the same stack with a layer of HfO₂, less this stack's. The blank's layer has as many cations as this one. What HSE06 adds to the blank is taken from a blank with eight. No cell was tested for whether bonds still join the silica to the hafnia.", "check_against_measurements": "At this dose the method failed its check. With La, Al and Y, mean shifts from the blank were 0.165 V off, where predicting no shift gives 0.166, though the three came out in the measured order. From the stack with no layer, which wasn't the check's zero, they were 0.05 V off. The measured values were interpolated or scaled from other doses, and the other elements and quantities are unchecked at this one. No measured shift was compared for Ca. Measured with La alone, in other stacks: −55 mV for each 10¹⁴/cm² (Suarez-Segovia et al., IEEE Electron Device Letters), and −0.35 V from a cap of unknown dose (Sato et al., VLSI Symposium 2008).", "limits": "There is no silicon channel, gate metal or fixed charge, and the layer was put at the interface by hand. The potentials have no explicit long-range electrostatics. PET-MAD's energies favour large dipoles more than r²SCAN's do, so it probably exaggerates differences between layers. The slab's free faces can set its gap. The melt's height is fixed by an assumed volume for each oxide, which the added thickness mostly repeats.", "note": "This is one small glass. Its step scatters from glass to glass by 0.6 to 1.2 V, depending on the layer, so only the mean of many is a prediction. A state's shares are as the DFT code divides it among the atoms, and another division would give other shares.", "zero_of_the_shifts": "The blank only adds HfO₂ to HfO₂, which should shift nothing, yet its vacuum step lies 0.21 ± 0.05 V from that of the stack with no layer, for an unknown cause. So the zero of these shifts is unsure by about that much, and those from the blank were mostly more negative than the measured ones.", "threshold_shift_of_all_cells_V": {"mean": -0.35, "standard_error": 0.078, "cells": 127, "mean_from_the_stack_with_no_layer": -0.136}, "r2SCAN": {"vacuum_step_hafnia_less_silica_eV": -0.973, "slab_gap_eV": 4.06, "highest_filled_state_shares": {"O": 0.96, "Si": 0.0, "Hf": 0.04, "Ca": 0.0, "La": 0.0}, "lowest_empty_state_shares": {"O": 0.47, "Si": 0.01, "Hf": 0.38, "Ca": 0.04, "La": 0.09}, "threshold_shift_V": -0.921, "largest_force_left_eV_per_angstrom": 0.08, "dopants": {"Ca": {"effective_coordination_number": 4.58, "oxygen_bond_angstrom": 2.35, "share_of_its_oxygens_on_Si": 0.5, "share_of_its_oxygens_on_Hf": 0.62}, "La": {"effective_coordination_number": 5.46, "oxygen_bond_angstrom": 2.45, "share_of_its_oxygens_on_Si": 0.23, "share_of_its_oxygens_on_Hf": 0.85}}, "Si_O_Si_bridges": 45, "oxygens_on_one_Si": 6, "O_O_bonds": 0}, "structure_from_the_learned_potentials": {"cell_angstrom": [10.5, 10.5, 28.0], "elements": "O O O Si O Si O Si O O O Si Si O Si O Si O O Si O O O Si Si O O O Si Si O Si O Si O Si O Si O Si O O Si O Si O O O O Si O O O O O O O O O O Si O Si O Si O O O O O Si O O O O O Hf O Hf Hf Hf Hf O O O O Hf O O Hf O O Hf O O Hf O O Hf O O O Hf O O O O Hf O Hf Hf O O O Hf O Hf O Hf O Hf O O Hf O O O O O O O O O O Hf Hf O Hf O Hf O O Hf O O Ca O O La O La Ca O", "tags": "000101100101110000010110110111000110101010011011010010101100001101010001111121112211212122222212221121112121221222111212111222212112112122122112111111111", "positions_angstrom": [[5.747, 2.725, 7.789], [1.735, 3.892, 5.82], [0.318, 4.396, 7.967], [6.086, 3.319, 9.267], [6.294, 5.914, 7.649], [3.515, 4.345, 10.676], [10.296, 4.149, 10.424], [0.259, 4.372, 6.34], [9.318, 0.576, 5.559], [9.526, 6.736, 11.877], [5.131, 6.697, 5.553], [0.034, 7.992, 12.159], [0.835, 4.862, 9.395], [0.668, 2.51, 12.22], [8.843, 1.992, 6.219], [10.344, 5.91, 5.936], [7.461, 5.685, 8.751], [9.013, 8.357, 6.199], [1.593, 8.544, 7.923], [6.538, 9.398, 11.165], [6.5, 4.325, 5.598], [5.656, 8.944, 9.876], [0.453, 8.669, 10.654], [5.953, 2.95, 6.2], [1.466, 8.045, 9.514], [7.614, 8.346, 11.665], [3.918, 0.04, 8.786], [2.276, 4.195, 9.667], [2.549, 6.123, 12.802], [4.231, 8.954, 9.125], [9.634, 3.344, 5.729], [9.035, 6.769, 6.401], [1.346, 0.962, 8.591], [1.943, 3.252, 12.851], [6.694, 1.542, 13.076], [6.416, 5.857, 6.02], [3.39, 5.77, 11.45], [2.049, 9.017, 6.44], [6.209, 2.295, 10.483], [10.226, 0.905, 8.622], [7.379, 6.308, 10.224], [4.352, 7.884, 7.892], [3.193, 3.701, 6.548], [1.067, 6.464, 9.482], [7.87, 6.742, 11.74], [0.735, 9.336, 5.583], [2.991, 8.407, 10.066], [1.645, 4.832, 13.239], [9.304, 1.963, 7.788], [7.244, 1.699, 11.577], [8.743, 6.346, 7.973], [9.842, 10.011, 7.895], [4.503, 5.252, 16.528], [4.4, 3.028, 5.635], [10.086, 8.876, 13.432], [3.531, 5.275, 7.029], [4.866, 4.269, 9.812], [3.243, 3.225, 11.86], [7.236, 1.981, 5.884], [2.794, 10.474, 6.548], [9.833, 9.723, 6.295], [7.792, 6.409, 5.445], [10.009, 2.685, 11.083], [8.539, 2.662, 11.724], [3.943, 6.858, 6.656], [9.989, 1.356, 10.15], [7.516, 4.09, 9.068], [3.559, 6.585, 13.95], [2.828, 7.73, 5.842], [3.059, 2.506, 7.671], [2.815, 0.906, 7.9], [7.452, 0.214, 10.946], [2.33, 2.624, 18.933], [5.796, 5.385, 18.764], [2.239, 7.952, 18.942], [9.414, 0.325, 17.78], [0.514, 5.533, 22.124], [7.463, 7.916, 16.739], [9.229, 4.052, 17.293], [0.561, 1.556, 18.43], [2.265, 8.197, 21.02], [7.513, 5.534, 22.124], [5.481, 9.587, 12.382], [2.273, 5.555, 18.199], [7.515, 6.786, 20.541], [3.977, 7.904, 16.975], [9.263, 8.197, 21.023], [5.62, 2.681, 18.877], [7.512, 4.062, 20.737], [5.761, 2.946, 21.026], [0.513, 9.312, 20.737], [9.262, 4.386, 22.552], [7.515, 0.281, 22.13], [7.511, 1.535, 20.549], [0.441, 2.785, 16.854], [0.514, 0.28, 22.131], [5.768, 9.634, 22.552], [2.264, 4.384, 22.554], [5.853, 4.002, 17.337], [1.519, 10.294, 15.688], [7.516, 9.315, 20.733], [5.97, 0.168, 18.359], [7.574, 6.691, 18.398], [9.245, 7.88, 18.884], [5.758, 1.578, 22.503], [0.076, 5.432, 16.634], [2.262, 6.826, 22.492], [0.414, 6.659, 18.368], [5.763, 6.829, 22.494], [4.012, 5.533, 22.122], [5.804, 9.107, 16.964], [4.01, 4.06, 20.734], [9.261, 9.632, 22.555], [9.265, 1.576, 22.503], [2.912, 1.174, 15.465], [9.235, 5.365, 18.769], [5.965, 0.055, 14.148], [2.261, 1.574, 22.505], [2.332, 9.093, 17.245], [5.761, 4.388, 22.548], [4.003, 1.365, 18.448], [5.812, 7.941, 18.81], [3.932, 2.541, 16.724], [2.261, 2.943, 21.029], [0.513, 6.785, 20.539], [4.014, 6.786, 20.539], [2.266, 9.631, 22.55], [7.106, 10.458, 15.84], [9.266, 6.827, 22.496], [2.102, 0.195, 18.434], [7.524, 2.686, 16.981], [0.513, 1.533, 20.547], [4.026, 0.497, 14.074], [9.278, 2.676, 18.922], [9.261, 2.946, 21.028], [4.056, 6.495, 18.417], [4.01, 1.534, 20.547], [5.766, 8.197, 21.02], [2.23, 2.678, 14.329], [4.016, 0.281, 22.13], [4.018, 9.313, 20.736], [7.489, 5.182, 16.822], [7.685, 1.229, 18.325], [0.513, 4.06, 20.737], [1.576, 7.409, 12.556], [5.799, 6.487, 14.674], [5.391, 8.724, 14.903], [4.001, 10.454, 16.808], [2.167, 4.522, 16.146], [0.635, 8.051, 16.855], [9.454, 9.261, 15.761], [3.53, 8.808, 13.312], [7.065, 6.087, 12.936]]}, "structure_after_r2SCAN": {"cell_angstrom": [10.5, 10.5, 28.0], "elements": "O O O Si O Si O Si O O O Si Si O Si O Si O O Si O O O Si Si O O O Si Si O Si O Si O Si O Si O Si O O Si O Si O O O O Si O O O O O O O O O O Si O Si O Si O O O O O Si O O O O O Hf O Hf Hf Hf Hf O O O O Hf O O Hf O O Hf O O Hf O O Hf O O O Hf O O O O Hf O Hf Hf O O O Hf O Hf O Hf O Hf O O Hf O O O O O O O O O O Hf Hf O Hf O Hf O O Hf O O Ca O O La O La Ca O", "tags": "000101100101110000010110110111000110101010011011010010101100001101010001111121112211212122222212221121112121221222111212111222212112112122122112111111111", "positions_angstrom": [[5.747, 2.725, 7.789], [1.735, 3.892, 5.82], [0.318, 4.396, 7.967], [6.084, 3.332, 9.259], [6.294, 5.914, 7.649], [3.519, 4.324, 10.589], [10.275, 4.193, 10.403], [0.259, 4.372, 6.34], [9.318, 0.576, 5.559], [9.581, 6.672, 11.724], [5.131, 6.697, 5.553], [0.064, 7.936, 12.052], [0.841, 4.869, 9.383], [0.686, 2.5, 12.111], [8.843, 1.992, 6.219], [10.344, 5.91, 5.936], [7.461, 5.685, 8.751], [9.013, 8.357, 6.199], [1.593, 8.544, 7.923], [6.694, 9.454, 11.015], [6.5, 4.325, 5.598], [5.735, 8.993, 9.78], [0.497, 8.675, 10.596], [5.953, 2.95, 6.2], [1.524, 8.036, 9.496], [7.84, 8.42, 11.371], [3.918, 0.04, 8.786], [2.256, 4.145, 9.622], [2.574, 6.074, 12.737], [4.277, 8.969, 9.103], [9.634, 3.344, 5.729], [9.035, 6.769, 6.401], [1.346, 0.962, 8.591], [1.994, 3.178, 12.725], [6.734, 1.518, 13.058], [6.416, 5.857, 6.02], [3.374, 5.743, 11.353], [2.049, 9.017, 6.44], [6.162, 2.366, 10.528], [10.226, 0.905, 8.622], [7.311, 6.297, 10.207], [4.352, 7.884, 7.892], [3.193, 3.701, 6.548], [1.133, 6.459, 9.455], [7.937, 6.813, 11.636], [0.735, 9.336, 5.583], [3.051, 8.412, 10.071], [1.731, 4.744, 13.189], [9.304, 1.963, 7.788], [7.25, 1.745, 11.556], [8.743, 6.346, 7.973], [9.842, 10.011, 7.895], [4.42, 5.008, 16.289], [4.4, 3.028, 5.635], [10.039, 8.806, 13.286], [3.531, 5.275, 7.029], [4.856, 4.305, 9.712], [3.301, 3.174, 11.749], [7.236, 1.981, 5.884], [2.794, 10.474, 6.548], [9.833, 9.723, 6.295], [7.792, 6.409, 5.445], [9.992, 2.721, 11.033], [8.533, 2.725, 11.701], [3.943, 6.858, 6.656], [9.972, 1.375, 10.133], [7.516, 4.09, 9.068], [3.639, 6.576, 13.797], [2.828, 7.73, 5.842], [3.059, 2.506, 7.671], [2.815, 0.906, 7.9], [7.519, 0.326, 10.811], [2.281, 2.367, 18.578], [5.766, 5.106, 18.468], [2.21, 7.714, 18.605], [9.386, 0.048, 17.474], [0.472, 5.245, 21.79], [7.353, 7.651, 16.429], [9.168, 3.782, 16.957], [0.498, 1.275, 18.11], [2.224, 7.91, 20.686], [7.471, 5.246, 21.79], [5.702, 9.582, 12.277], [2.221, 5.305, 17.977], [7.473, 6.498, 20.207], [3.978, 7.645, 16.656], [9.222, 7.909, 20.689], [5.608, 2.408, 18.538], [7.47, 3.774, 20.403], [5.719, 2.658, 20.692], [0.471, 9.024, 20.403], [9.22, 4.098, 22.218], [7.473, -0.007, 21.796], [7.47, 1.247, 20.215], [0.371, 2.491, 16.521], [0.472, -0.008, 21.797], [5.726, 9.346, 22.218], [2.222, 4.096, 22.22], [5.803, 3.743, 17.024], [1.496, 10.0, 15.361], [7.474, 9.027, 20.399], [5.857, -0.1, 18.189], [7.529, 6.404, 18.08], [9.202, 7.608, 18.519], [5.717, 1.29, 22.169], [0.042, 5.153, 16.347], [2.22, 6.538, 22.158], [0.366, 6.371, 18.055], [5.722, 6.541, 22.16], [3.97, 5.246, 21.788], [5.738, 8.885, 16.782], [3.968, 3.772, 20.4], [9.22, 9.344, 22.221], [9.223, 1.288, 22.169], [2.854, 0.902, 15.202], [9.175, 5.079, 18.449], [5.948, 0.012, 14.097], [2.219, 1.286, 22.171], [2.308, 8.798, 16.898], [5.719, 4.1, 22.214], [3.972, 1.1, 18.142], [5.761, 7.656, 18.517], [3.95, 2.272, 16.41], [2.22, 2.655, 20.695], [0.471, 6.497, 20.205], [3.972, 6.498, 20.205], [2.224, 9.344, 22.216], [7.056, 10.37, 15.86], [9.224, 6.539, 22.162], [2.062, -0.057, 18.04], [7.472, 2.462, 16.611], [0.471, 1.246, 20.213], [3.999, 0.34, 13.787], [9.204, 2.393, 18.566], [9.22, 2.658, 20.694], [4.025, 6.222, 18.106], [3.969, 1.247, 20.213], [5.724, 7.91, 20.686], [2.254, 2.485, 14.138], [3.974, -0.007, 21.796], [3.976, 9.026, 20.402], [7.427, 4.95, 16.49], [7.596, 0.953, 17.903], [0.472, 3.772, 20.403], [1.574, 7.33, 12.478], [5.844, 6.393, 14.624], [5.455, 8.648, 14.674], [3.992, 10.199, 16.487], [2.128, 4.182, 15.993], [0.632, 7.737, 16.525], [9.425, 8.973, 15.564], [3.71, 8.697, 12.932], [7.142, 6.287, 12.89]]}, "run_times": ["melt and quench of 2 cells with the learned potential PET-MAD, 64 runs (153 atoms): 2,078 to 5,791 s each on 4 vCPUs (AMD EPYC, Intel Xeon).", "r²SCAN relaxation, 127 runs (153 atoms): 92 to 796 s each on 16 vCPUs (AMD EPYC, Intel Xeon).", "HSE06 single point, 4 runs (153 atoms): 467 to 1,190 s each on 16 vCPUs (AMD EPYC, Intel Xeon)."]}